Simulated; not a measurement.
{"formula": "Ba3Au2", "space_group": "R-3", "property": "relaxed structure and formation energy", "method": {"name": "r²SCAN", "program": "dft", "known_error": "On alloys and other crystals with few anions or none in our tests, it missed measured formation enthalpies by 0.05 eV per atom and volumes by 1.5% on average. Its competing phases and elements may have used one too. Put on one zero, their energies agreed within 0.13 meV per atom in nine of ten, but about one magnetic run in fifty ended in another state."}, "notes": ["A learned potential took the relaxation's first steps, and DFT finished it. No distortion of lower symmetry was looked for, except any that an order of spins or orbitals brings, so the crystal may be unstable against one.", "The values with spin–orbit coupling rest on a further run, with no atom moved and the spins started along c. All the others leave it out.", "The hull is built from a list of measured and predicted phases of these elements, in the same method. Most of those were relaxed by a learned potential and then loosely by DFT, which in a few left the potential's cell as it was.", "In our tests the cohesive energies of 22 transition metals missed by 0.4 eV per atom on average, and a compound carries its elements' errors in proportion.", "The states at the Fermi level are averaged over about 0.1 eV.", "A label such as Ba1 counts that element's sites, in the structure's order.", "The formation energy is relative to bcc Ba and fcc Au.", "Our list of phases has no other structure of this formula, so none was compared."], "caution": "Some of these results are doubtful; see the notes after them.", "structure": {"cell": {"a": 10.064, "c": 19.551}, "sites": [["Ba", "3a", 0, 0, 0], ["Ba", "6c", 0, 0, 0.1972], ["Ba", "18f", 0.0059, 0.2634, 0.5918], ["Au", "18f", 0.0217, 0.6168, 0.5715]], "relaxed_in": "r²SCAN", "before_relaxation": {"source": "a calculated one from the Materials Project", "space_group": "R-3", "cell": {"a": 10.118, "c": 19.649}, "sites": [["Ba", "3a", 0, 0, 0], ["Ba", "6c", 0, 0, 0.1968], ["Ba", "18f", 0.0049, 0.2645, 0.5918], ["Au", "18f", 0.0212, 0.6188, 0.5719]]}}, "values": {"formation_energy_eV_per_atom": -0.657, "energy_above_hull_meV_per_atom": 0, "cohesive_energy_eV_per_atom": 3.25, "band_gap_eV": 0.0, "states_at_fermi_level_per_eV_per_atom": 0.84, "unenhanced_sommerfeld_coefficient_mJ_per_K2_per_mol_of_atoms": 1.97, "density_g_per_cm3": 7.02, "volume_Å3_per_atom": 38.11, "magnetic_order": "ferromagnetic", "kind_of_order_is_decided_in_this_method": false, "net_moment_μB_per_formula_unit": 0.16, "formation_energy_with_spin_orbit_eV_per_atom": -0.659, "band_gap_with_spin_orbit_eV": 0.0, "dimensions_of_bonding": 3, "is_polar": false, "nearest_neighbours_Å": {"Ba–Au": 3.35}, "neighbours": {"Ba1": "6 Au at 3.46 Å and 8 Ba (2 at 3.85 and 6 at 4.01 Å)", "Ba2": "6 Au (3 at 3.37 and 3 at 3.53 Å) and 4 Ba (1 at 3.85 and 3 at 4.00 Å)", "Ba3": "5 Au at 3.35 to 3.69 Å and 3 Ba (1 at 4.00, 1 at 4.01 and 1 at 4.20 Å)", "Au": "8 Ba at 3.35 to 3.69 Å and 1 Au at 3.54 Å"}, "lowest_mixture_of_other_formulas": [{"formula": "Ba5Au4", "space_group": "P2_1/c", "share_of_atoms": 0.6, "formation_energy_eV_per_atom": -0.713, "structure_is_by_analogy": true}, {"formula": "Ba2Au", "space_group": "Fd-3m", "share_of_atoms": 0.4, "formation_energy_eV_per_atom": -0.562, "structure_is_from": "Alexandria"}], "energy_above_that_mixture_meV_per_atom": -4}, "notes_on_the_results": {"notes": ["The relaxed crystal is itself among the listed phases, one from the Materials Project, and the Materials Project or the COD lists a sample in its space group.", "The magnetic order is undecided, since the lowest states are too close to rank with confidence. DFT often gives a metal weak moments that the real one lacks, so this one's may not be real.", "Its states at the Fermi level have no value with spin–orbit coupling, since the ground state and the further runs with it and without it don't all have the same net moment, which may or may not be the coupling's doing.", "A first run with spin–orbit coupling lost most or all of the spin moments, or their order. So the values with the coupling are from a repeat from larger moments, which ended with a free energy 1.6 meV per atom lower. On the same coarse k-mesh, a run without the coupling has 74% of the ground state's net moment, so these runs can't show what the coupling does to the ground state's own moments. The first runs, with the coupling and without it, were on the DFT code, and the repeats on 0.2.0."]}, "run_times": {"relaxation_and_ground_state": ["The learned potential PET-MAD, first guess at the structure, which DFT may not use (15 atoms): 11 s on 4 vCPUs (AMD EPYC).", "r²SCAN single point, 2 runs (15 atoms): 24 s (4×4×4 k-mesh, light settings) and 34 s (3×3×3 k-mesh, spin-polarised) on 4 vCPUs (AMD EPYC).", "r²SCAN single point, 7 runs (spin-polarised, light settings): from 13 s (15 atoms, 4×4×4 k-mesh) to 87 s (30 atoms, 32 k-points) on 16 vCPUs (AMD EPYC), summing to 4.0 min.", "r²SCAN relaxation, 5 runs (15 atoms): from 15 s (162 k-points, 2 steps) to 51 s (162 k-points, spin-polarised, 2 steps) on 16 vCPUs (AMD EPYC), summing to 2.5 min.", "r²SCAN single point with band energies (15 atoms, 162 k-points, bands at 90 k-points, spin-polarised): 61 s on 16 vCPUs (AMD EPYC).", "r²SCAN single point with density of states (15 atoms, 50 k-points, 400-point k-mesh for the density of states, spin-polarised): 34 s on 16 vCPUs (AMD EPYC).", "r²SCAN+SOC single point with density of states, 2 runs (15 atoms, 50 k-points, 400-point k-mesh for the density of states): 11 to 17 min each on 16 vCPUs.", "Together these used 9.7 vCPU-hours."]}}